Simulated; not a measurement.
{"formula": "Ca2Sb2O7", "space_group": "Imma", "property": "point defect", "of": {"defect": "W on Sb's site", "site": ["Sb", "4b", 0, 0, 0.5]}, "method": {"name": "DD-RSH-CAM supercell at one k-point, with the atoms held where r²SCAN left them after a search in PBEsol, and corrected for its size", "program": "Our DFT code for the hybrid's energies, with VASP 6.6.1 for the search and the defect's orbitals, our DFT code for the band gap and the permittivities, and pydefect 0.10.1 for the correction", "known_error": "Seventeen donors' levels were 0.19 eV from measured ones on average, but the six deeper than 0.1 eV were 0.4 off and the worst 1.7. Those checks against measurement, and any on this hybrid's levels in the notes, took its energies from VASP, and weren't repeated with our DFT code's, which are used here."}, "notes": ["Charges from +1 to −1 were calculated, in a supercell of 88 atoms whose images lie 10.5 Å apart. There, at one mean-value k-point, away from Γ, VASP relaxed twelve defect structures with PBEsol, and then, with r²SCAN, the best at each charge that the defect held. A relaxation stops, often at its first step in the second functional, once it is predicted to gain under 4 meV more in the first or 8 meV in the second, and that gain is counted. One that runs out of steps may have up to 50 meV left. The size correction (after Kumagai and Oba) uses a static permittivity of 12 to 21 by axis. Of two sites it is on the one that is lowest at a charge of +1, by 0.07 eV in PBEsol. Its other charges were started only there, and on another site its levels may differ.", "Only the nearest neighbours are listed, so longer bonds may be left out.", "In our tests on nine oxides of Zn, Cd or main-group metals, DD-RSH-CAM's gap was always wider than the measured one, by 0.7 eV on average. So this gap may be too wide, and levels may lie nearer one edge or both than is given.", "Spin–orbit coupling is left out, though it is strong in the 5d shell of W, so any level or spin that involves that shell is less sure.", "The remaining notes are on the crystal's structure and ground state.", "The gap in r²SCAN is typically 20 to 30% too narrow, by our tests."], "caution": "Some of these results are doubtful; see the notes after them.", "structure": {"cell": {"a": 7.314, "b": 10.228, "c": 7.479}, "sites": [["Ca", "4a", 0, 0, 0], ["Ca", "4c", 0.25, 0.25, 0.25], ["Sb", "4b", 0, 0, 0.5], ["Sb", "4d", 0.25, 0.25, 0.75], ["O", "4e", 0, 0.25, 0.8472], ["O", "8h", 0, 0.0938, 0.2713], ["O", "16j", 0.2086, 0.1182, 0.5634]], "relaxed_in": "r²SCAN", "starting_structure": "a calculated one from the Materials Project"}, "values": {"host_band_gap_eV": 5.43, "stable_charges": [1, 0], "further_charges_may_be_stable": true, "transition_levels": [{"charges": "+1/0", "above_valence_band_eV": 4.18, "below_conduction_band_eV": 1.25}]}, "ground_state": {"method": "r²SCAN", "program": "our DFT code", "energy_above_hull_meV_per_atom": 0, "magnetic_order": "none"}, "notes_on_the_results": {"notes": ["VASP then ran DD-RSH-CAM on three of the defect's structures and on the perfect cell, with the atoms held. Those are the states that were stable in r²SCAN or might become so, with any other spin that lay lowest in PBEsol but that neither of the two could hold, and the hybrid hasn't tested any other charge. The valence-band top is the perfect cell's highest level, moved by r²SCAN's step from its k-point to the true top, and the gap of 5.4 eV is DD-RSH-CAM's by our DFT code. These values leave out spin–orbit coupling, which hardly changes the ground state's gap. DD-RSH-CAM's share of exact exchange falls from 100% at short range to 27% at long range, which is the inverse of the crystal's electronic permittivity, and is half way between at 0.3 Å. Our DFT code then ran each of VASP's DD-RSH-CAM supercells again, with its own PAW files, starting from VASP's spins, and sought no other spin. The hybrid's energies and forces, the potentials for its size corrections and the perfect cell's levels are all our DFT code's. VASP's runs give only the shapes and heights of the defect's orbitals, which decide whether a state counts, and the atoms' shares of the spin.", "As the Fermi level rises through the gap, the defect's charge goes from +1 to 0. (+1/0) lies 4.18 eV above the valence-band top and 1.25 eV below the conduction-band bottom. No negative state was found to be stable in the gap (but no starting structure put a second electron into the first one's distortion).", "Counting from the valence-band top, the study from r²SCAN's energies, in HSE06's gap of 3.8 eV, has (+1/0) at 2.75 eV. That puts (+1/0) 1.04 eV below HSE06's conduction-band bottom. That study's energy at a charge of 0 isn't plain r²SCAN's, whose self-interaction tends to spread a carrier. The trapped electron's energy is taken from its orbital, as calculated in the same structure without that carrier. Not all of that study's levels are settled. That study's figures are by VASP.", "At a charge of +1, it has 6 O at 1.90 to 1.93 Å, where Sb had 6 O at 1.96 to 2.00 Å. At a charge of 0, with one unpaired electron and 85% of the atoms' spin on one W, it has 6 O at 1.91 to 2.00 Å, where Sb had 6 O at 1.96 to 2.00 Å.", "With self-interaction taken out, the study in r²SCAN traps an electron 1.04 eV from the conduction-band bottom, at a charge of 0. Methods can differ by half an eV or more on such a carrier, even on one structure.", "Where W has a partly filled d or f shell, its levels are less sure, since its structures and spins come from semilocal functionals, and a hybrid too can misplace such a shell. At a charge of −1 the extra electrons spread widely from each of the search's usual starting structures that settled in PBEsol, whose conduction band lies too low. So four distorted starting structures were relaxed again at a k-point where that band lies 0.92 eV higher. None gave a settled structure with those electrons localised in the gap. A DX centre isn't ruled out.", "The remaining notes are on the crystal's structure and ground state.", "Only estimates put some other structures of this formula higher, so one may still be lower. They rest partly on a stored DFT result in our DFT code's r²SCAN+rVV10, shifted by a fit to the scale of our DFT code's r²SCAN, and partly on structures that a learned potential relaxed, and DFT didn't."]}, "run_times": {"this_property": ["Our DFT code, r²SCAN DFPT permittivity and Born charges with their ground state (22 atoms, 45 k-points, further k-points of its own for the field's response): 19 s on 16 vCPUs (AMD EPYC).", "Our DFT code, RPA@r²SCAN dielectric matrix at one q-point with its ground state (22 atoms, 4 k-points, 1,167 empty bands, 150 eV screening cutoff): 28 s on 16 vCPUs (AMD EPYC).", "Our DFT code, DD-RSH-CAM single point (22 atoms, 45 k-points): 91 s on 16 vCPUs (AMD EPYC).", "Our DFT code, DD-RSH-CAM's screened stand-in single point with band energies (22 atoms, 45 k-points, bands at 2 k-points): 2.1 min on 16 vCPUs (AMD EPYC).", "Our DFT code, r²SCAN single point (22 atoms, 45 k-points): 6 s on 4 vCPUs (Intel Xeon 6975P-C).", "Our DFT code, HSE06 single point with band energies (22 atoms, 45 k-points, bands at 2 k-points): 1.9 min on 16 vCPUs (AMD EPYC).", "Our DFT code, r²SCAN single point with band energies (22 atoms, 4×4×4 k-mesh, bands at 4 k-points): 14 s on 4 vCPUs (Intel Xeon 6975P-C).", "Our DFT code, r²SCAN DFPT Γ-point phonons, permittivity and Born charges with their ground state (22 atoms, 45 k-points, further k-points of its own for the field's response): 55 s on 16 vCPUs (AMD EPYC).", "pydefect, finite-size charge corrections, 18 runs: 2 to 4 s each on 4 vCPUs, summing to 45 s.", "Our DFT code, DD-RSH-CAM single point of a supercell, 4 runs (88 atoms, 1 k-point): from 5.2 min to 20 min (spin-polarised) on 4 vCPUs (Intel Xeon), summing to 42 min.", "Its runs, timed or not, include those on the perfect crystal, and the semilocal search for the defect's structures."]}}